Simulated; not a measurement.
{"formula": "MgCdTe2", "space_group": "R3m", "property": "core-level binding energy in X-ray photoemission", "of": {"line": "Cd 3d5/2"}, "method": {"name": "HSE06 without the valence electrons' spin–orbit coupling, with a core electron taken out of one atom in a supercell of 48 atoms, and the valence electrons relaxed (ΔSCF)", "program": "dft", "known_error": "In our tests without moments, this calculation in HSE06 put 15 measured lines of elements past Ti too low by 0.4 to 2.8 eV, so only differences between one element's crystals should be set against measurements."}, "notes": ["The hole leaves the supercell charged. The DFT code adds 0.29 eV for its periodic images, with the electrons' permittivity of 6.0 to 6.1 that it gives in r²SCAN.", "Counted from the valence band's top, an energy tells as much of that top as of the atom's charge, and a spectrum that is counted from the Fermi level would lie higher.", "If the valence band's top is mainly of the p states of Te, spin–orbit coupling would raise it, and the energy with it, by tenths of an eV.", "The energies are the calculation's own, with no measured line to set their scale. In the supercell, the DFT code's search for a lower state of the electrons was off. Satellites, vibrations and surfaces are left out.", "The remaining notes are on the crystal's structure and ground state.", "The gap in r²SCAN+rVV10 is typically 20 to 30% too narrow, by our tests.", "With spin–orbit coupling a gap in r²SCAN+rVV10 is usually too narrow, so it needn't be nearer the real one than the gap without."], "structure": {"cell": {"a": 4.585, "c": 22.399}, "sites": [["Mg", "3a", 0, 0, 0], ["Cd", "3a", 0, 0, 0.4986], ["Te", "3a", 0, 0, 0.3725], ["Te", "3a", 0, 0, 0.8755]], "relaxed_in": "r²SCAN+rVV10", "starting_structure": "a calculated one from the Alexandria database"}, "values": {"binding_energy_from_the_valence_band_top_eV": 402.01, "counted_from": "the valence band's top"}, "ground_state": {"method": "r²SCAN+rVV10", "program": "dft", "energy_above_hull_meV_per_atom": 2, "magnetic_order": "none"}, "notes_on_the_results": {"notes": ["The same calculation in plain r²SCAN gives 404.52 eV. Part of that difference is the core's own, and alike in all of the element's crystals."]}, "run_times": {"this_property": ["HSE06 single point (4 atoms, 96 k-points): 26 s on 16 vCPUs (AMD EPYC).", "r²SCAN DFPT permittivity and Born charges with their ground state (4 atoms, 196 k-points, further k-points of its own for the field's response): 54 s on 4 vCPUs (AMD EPYC).", "pydefect, image-charge correction: 2 s on 4 vCPUs (AMD EPYC).", "HSE06 ΔSCF core-level binding energy from a ground state and a spin-polarised core-hole run (48 atoms, 8 k-points): 96 min on 32 vCPUs (Intel Xeon).", "r²SCAN+rVV10 single point (4 atoms, 96 k-points): 10 s on 4 vCPUs (AMD EPYC).", "r²SCAN single point (4 atoms, 96 k-points): 12 s on 4 vCPUs (AMD EPYC).", "r²SCAN ΔSCF core-level binding energy from a ground state and a spin-polarised core-hole run (48 atoms, 8 k-points): 3.0 min on 16 vCPUs (AMD EPYC).", "Together these used 52 vCPU-hours."]}}